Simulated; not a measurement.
{"formula": "ZrCu4Ag", "space_group": "F-43m", "property": "phonon-limited electrical resistivity", "method": {"name": "Harmonic phonons and their coupling to the electrons by linear response in r²SCAN, without spin–orbit coupling, and then the Boltzmann equation, whose result our own script scales to the converged plasma energy", "program": "dft", "known_error": "In our tests it gave 0.35 to 1.6 times the measured resistivities of 37 compounds, and typically 0.85 times."}, "notes": ["The mesh of phonons stands for a supercell 12 Å wide. The electrons' smearing of 0.4 eV, with which the phonons were calculated, can hide a weak charge-density wave. For the sums over the Fermi surface, the phonons and their coupling were interpolated onto a much denser mesh.", "The wire is a square one along an edge of the cubic cell, whose walls scatter every electron diffusely. Wires in other directions may differ: in our two tests on cubic metals, they gave up to 7% more in NiAl, and about twice as much in ReO₃.", "In our tests on 20 superconductors, λ in r²SCAN was typically 1.5 times the value inferred from experiment."], "caution": "Some of these results are doubtful; see the notes after them.", "values": {"resistivity_300K_microohm_cm": 31, "resistivity_rise_300K_percent_per_K": 0.36, "resistivity_77K_microohm_cm": 4.8, "resistivity_of_8nm_wire_along_best_of_three_axes_300K_microohm_cm": 43, "current_weighted_mean_free_path_300K_nm": 4.2, "drude_lifetime_300K_fs": 9.2, "electronic_thermal_conductivity_by_wiedemann_franz_300K_W_per_m_K": 24, "plasma_energy_eV": 4.2, "root_mean_square_fermi_speed_1e6_m_per_s": 0.38, "states_of_both_spins_at_fermi_level_per_eV_per_atom": 0.63, "electron_phonon_coupling_lambda": 0.48, "transport_electron_phonon_coupling": 0.47, "phonon_energy_below_which_half_of_the_transport_coupling_lies_meV": 16, "phonon_energy_below_which_half_of_the_resistivity_at_77K_lies_meV": 15}, "structure": {"cell": {"a": 6.935}, "sites": [["Zr", "4a", 0, 0, 0], ["Cu", "16e", 0.6244, 0.6244, 0.6244], ["Ag", "4c", 0.25, 0.25, 0.25]], "relaxed_in": "r²SCAN", "starting_structure": "a calculated one from the Materials Project"}, "ground_state": {"method": "r²SCAN", "program": "dft", "energy_above_hull_meV_per_atom": 0, "magnetic_order": "none"}, "notes_on_the_results": {"notes": ["In μΩ cm, the resistivity is 1207 times the transport coupling, λ_tr, over the square of the plasma energy in eV, times 0.96 for how fully 300 K excites the phonons, and times 0.98 for the rest: the current favours the states that scatter least, and the bands change within kT of the Fermi level. The rise with temperature and the value at 77 K are by Ziman's formula, which at 77 K lay 10 to 80% above the full Boltzmann equation in our tests.", "The mean free path isn't scaled to the converged plasma energy, and its convergence with the mesh for the Fermi surface wasn't checked. With an eighth of the points on the mesh for the Fermi surface, the resistivity comes out within 1%, and the wire's differs by 8%. The full mesh's density of states is within 3% of the converged one. The phonons' own mesh wasn't refined. At q = (0.5, 0.5, 0.5) in the reciprocal axes of the cell that is given, where a distortion would double the primitive cell, the phonons are merely interpolated, so an instability there could be missed.", "The Fermi level lies on a narrow peak, where the density of states is 31% above its mean over about 0.2 eV either way. The smeared phonons don't feel that peak, and scattering would wash it out, so λ may be too high."]}, "run_times": {"this_property": ["r²SCAN single point, 2 runs (6 atoms): 5 s (5×5×5 k-mesh) and 9 s (1,024 k-points) on 4 vCPUs (AMD EPYC).", "r²SCAN relaxation (6 atoms, 432 k-points, 2 steps): 7 s on 4 vCPUs (AMD EPYC).", "r²SCAN DFPT electron–phonon coupling with its ground state, Boltzmann resistivity and Eliashberg equations (6 atoms, 432 k-points, 16-point q-mesh, 8,192-point fine k- and q-mesh): 38 min on 16 vCPUs (AMD EPYC).", "Together these used 10 vCPU-hours."]}}